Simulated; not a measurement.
{"step": "SiH2I* → SiH2* + I*", "face": "CoSi₂(110)", "about": "Part of a network of reactions for the thermal atomic layer deposition of CoSi2 on itself. The slab was cut from the crystal at rev-vdW-DF2's lattice (a = 5.349 Å), and is 7.6 Å thick, with its lowest 60% of atoms held and Co and Si outermost. In rev-vdW-DF2 its surface energy is 16% above that of the lowest face that was tried, (111), at chemical potentials midway between those of the film's equilibria with its two neighbouring solids. In rev-vdW-DF2's tests of this slab with Cl, CO and an adatom, a finer k-mesh than the energies' moved an energy of adsorption by up to 0.03 eV (1.8%), a wider cell (where the site was the same) by 0.02 eV (1.3%), and more held layers by 0.03 eV (1.8%), where the percentages are of those energies' mean size.", "method": "Plane-wave PAW DFT in our DFT code. rev-vdW-DF2 made the structures and vibrations, from starts that learned potentials proposed, and r²SCAN+rVV10, optB88-vdW and RPBE are single points on those structures. optB88-vdW is close kin to rev-vdW-DF2, so their agreement shows little, and RPBE has no dispersion, so it binds large fragments too weakly. A star marks what is adsorbed. Each fragment is alone in its cell on a clean face, where a film that grows is crowded and rough. Energies are electronic, with no zero-point energy unless they say so. The slab is Co30Si60, with its lowest 54 atoms held, in a cell of 1.21 nm² by 25 Å, with a dipole correction. Its k-mesh is 2×2 shifted for structures and 3×3 shifted for energies, which are extrapolated from a Gaussian smearing of 0.2 eV. Each energy had a search for lower electronic states. rev-vdW-DF2's also tested for a magnet, and the other methods have spin only where it found one. Wavenumbers are with the slab held still, so by the reduced mass the stretch of a bond to one of its atoms is too low, by up to about half where that atom is much the lighter. Reactants and products are each at their lowest found, and apart, from runs that aren't among those timed here. Atoms count as bonded within 1.22 times the sum of their covalent radii plus 0.1 Å, and hollows of different stacking aren't told apart.", "search": "The learned potential PET-MAD began 18 scans and 40 guesses with the bonds half made, and refined the lowest, which it also tried at 24 other places. Another learned potential climbed from 32 copies of the lowest tops. DFT tried 4 of the lowest paths, and a lower one may exist. Moves between sites and conformers are taken to be faster than the step. One calculator jumped between all these structures, which is the likely cause of any warning on its trajectory's energy.", "known_errors": ["Against 15 barriers of small molecules on Ru, Rh, Ir and NiAl, derived from measurements (three are those of functionals that match molecular beams, one of them RPBE), the mean absolute error was 0.41 eV (46% of the mean size) in rev-vdW-DF2, 0.50 (55%) in r²SCAN+rVV10, 0.35 (39%) in optB88-vdW and 0.16 (18%) in RPBE. On average rev-vdW-DF2 put the 7 from the gas 0.56 eV (77%) too low, the 5 splittings on the surface 0.29 eV (31%) too low and the 3 recombinations 0.28 eV (22%) too high. In rev-vdW-DF2, 29 differences between them of over 0.2 eV (0.87 on average) were 58% off, and 86% had the right sign. So rev-vdW-DF2 missed our pass mark (0.2 eV and 25%, with differences under 50% off and 85% right in sign). RPBE met it. Trends between faces are barely tested. No measured case had a halogen, a precursor or a large ligand, or was on Mo or a silicide.", "A random 162 steps were searched again on PET-MAD alone, about three times as hard and from another seed. In rev-vdW-DF2 its top was over 0.1 eV lower (about 14% of a typical barrier) in 24, and that much higher in 11. Only 10 of the lower ones were converged saddles that lead to the products, and those were at most 0.5 eV lower.", "As a test of the program alone, VASP made r²SCAN+rVV10 single points on the same structures for 1099 steps of smaller fragments without spin. Its barriers differed from our DFT code's by a mean 0.004 eV (0.6% of their mean size), and by at most 0.03."], "outcome": "The top is a saddle that was converged on DFT's forces, with a negative curvature along its mode. DFT relaxations from its two sides gave the structures before and after it. Those could stop at 0.05 eV/Å, so either may be a shelf and no true minimum.", "top_above_the_reactants_eV": {"rev-vdW-DF2": 0.04, "r²SCAN+rVV10": -0.04, "optB88-vdW": 0.08, "RPBE": 0.13, "range": "0.17 eV, of values near zero (0.12 eV without RPBE)"}, "reaction_energy_eV": {"rev-vdW-DF2": -0.3, "r²SCAN+rVV10": -0.53, "optB88-vdW": -0.16, "RPBE": -0.22, "range": "0.37 eV, 122% of their mean size (0.37 eV without RPBE)", "signs": "agree"}, "rates": {"about": "By transition-state theory, at kT/h over the highest in free energy of the top and the two sides, with no tunnelling, diffusion or count of equivalent paths. Where two fragments meet, a constant is per site, and is to be multiplied by both coverages. The adsorbate's atoms vibrate harmonically on a rigid slab, with imaginary modes and those under 50 cm⁻¹ raised to that, which understates the entropy of what is loosely bound.", "°C": [200, 300, 400], "forward": {"rev-vdW-DF2_zero_point_change_to_the_top_eV": -0.02, "rev-vdW-DF2_prefactor_over_the_top_at_300_°C_per_s": "2.7e+12", "log10_rate_constant_per_s": {"rev-vdW-DF2": [12.2, 12.3, 12.3], "r²SCAN+rVV10": [13.0, 12.9, 12.9], "optB88-vdW": [11.8, 11.9, 12.0], "RPBE": [11.2, 11.4, 11.6], "range": [1.8, 1.5, 1.3], "range_without_RPBE": [1.2, 1.0, 0.9]}}, "backward": {"rev-vdW-DF2_zero_point_change_to_the_top_eV": 0.01, "rev-vdW-DF2_prefactor_over_the_top_at_300_°C_per_s": "6.1e+12", "log10_rate_constant_per_s": {"rev-vdW-DF2": [9.1, 9.7, 10.2], "r²SCAN+rVV10": [7.3, 8.3, 9.0], "optB88-vdW": [10.1, 10.6, 10.9], "RPBE": [8.9, 9.6, 10.1], "range": [2.8, 2.3, 1.9], "range_without_RPBE": [2.8, 2.3, 1.9]}}}, "in_rev-vdW-DF2": {"apart": {"SiH2I*": "Si to 1 Co; I to 1 Co", "I*": "I to 1 Co and 1 Si", "SiH2*": "Si to 1 Co and 2 Si; H to 1 Co"}, "along_the_path": {"before": {"eV_against_the_top_on_the_structures_mesh": -0.04, "parting_Si1–I4_Å": 2.71, "bonded": "Si to 1 Co; I to 1 Co"}, "top": {"eV_against_the_top_on_the_structures_mesh": 0.0, "parting_Si1–I4_Å": 2.96, "bonded": "Si to 1 Co and 2 Si; I to 1 Co and 1 Si"}, "after": {"eV_against_the_top_on_the_structures_mesh": -0.21, "parting_Si1–I4_Å": 3.87, "bonded": "Si to 1 Co and 2 Si; I to 1 Co and 1 Si"}}, "at_the_top": {"bonds_to_the_slab_Å": {"Si1–Co(s)": [2.2], "Si1–Si(s)": [2.76, 2.92], "I4–Co(s)": [2.66], "I4–Si(s)": [2.85]}, "own_bonds_Å": {"Si1–H2": 1.5, "Si1–H3": 1.5, "Si1–I4": 2.96}, "bader_charge_e": 0.01, "bader_charges_e": {"Si1": 1.57, "H2": -0.66, "H3": -0.62, "I4": -0.28}, "work_function_eV": {"clean": 5.09, "with_it": 4.89}, "d_band_centre_of_the_bonded_atoms_when_clean_eV": -1.17, "largest_move_of_a_slab_atom_Å": 0.22, "wavenumbers_cm-1": "26i 43 62 97 127 312 403 491 615 919 2094 2126", "structure_Å": "Si1 0.00 0.00 1.99; H2 -1.35 -0.54 2.34; H3 0.81 -0.03 3.25; I4 -1.11 2.72 2.37; Co(s) 1.00 0.14 0.03; Si(s) 0.42 -2.10 0.01; Si(s) -0.70 1.53 -0.20; Co(s) -0.24 3.73 0.06"}}, "notes": ["In r²SCAN+rVV10 the top lies below the reactants or the products, so the barrier is only the rise to the higher of those."], "run_times": ["a search for a fragment's poses with the learned potential PET-MAD (94 atoms): 336 s on 16 vCPUs (Intel Xeon).", "a search for a step's saddles with the learned potential PET-MAD (94 atoms): 976 s on 16 vCPUs (AMD EPYC).", "rev-vdW-DF2 search for a saddle and its ends in our DFT code, with the learned potential PET-MAD choosing the steps, 2 runs (94 atoms): 462 to 1,625 s each on 16 vCPUs (AMD EPYC).", "rev-vdW-DF2 relaxation of a slab in our DFT code (90 atoms): 25 s on 16 vCPUs (AMD EPYC).", "rev-vdW-DF2 single point on a slab in our DFT code, with a search for lower electronic states, 3 runs (90 to 94 atoms): 59 to 1,229 s each on 16 vCPUs (AMD EPYC, Intel Xeon).", "r²SCAN+rVV10 single point on a slab in our DFT code, with a search for lower electronic states, 2 runs (90 to 94 atoms): 132 to 251 s each on 16 vCPUs (AMD EPYC, Intel Xeon).", "optB88-vdW single point on a slab in our DFT code, with a search for lower electronic states, 2 runs (90 to 94 atoms): 82 to 154 s each on 16 vCPUs (Intel Xeon).", "RPBE single point on a slab in our DFT code, with a search for lower electronic states, 2 runs (90 to 94 atoms): 38 to 65 s each on 16 vCPUs (AMD EPYC, Intel Xeon).", "searches for saddles and their ends with a learned potential, and not DFT (94 atoms): 19 s on one shared H100.", "rev-vdW-DF2 force constants of an adsorbate by finite differences in our DFT code (94 atoms): 527 s on 16 vCPUs (AMD EPYC)."]}